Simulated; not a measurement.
{"formula": "HgS", "space_group": "Pmn2_1", "property": "band gap", "method": {"name": "HSE06, without phonons or spin–orbit coupling, but for the values that name the coupling", "program": "dft", "known_error": "In our tests on 150 semiconductors to which it gave 1 to 4 eV, HSE06 missed the measured gap by 0.3 eV on average, and was up to about 1 eV too narrow in ionic ones."}, "notes": ["HSE06's band edges were sought on its k-mesh, at points where the ground state's bands lie at or near their edges, and where its own levels pointed to a narrower gap. So a place that symmetry doesn't fix is usually taken from those bands, and is only rough.", "The change that spin–orbit coupling makes to the gap is from HSE06 made self-consistent with it.", "Coordinates of k are in the reciprocal axes of the conventional cell."], "caution": "The crystal's structure or ground state is in some doubt; see the notes after the results.", "structure": {"cell": {"a": 11.382, "b": 3.986, "c": 6.278}, "sites": [["Hg", "2a", 0, -0.0986, 0], ["Hg", "4b", 0.1738, 0.2445, 0.4045], ["S", "2a", 0, 0.6007, 0.3512], ["S", "4b", 0.1759, 0.1744, -0.163]], "relaxed_in": "r²SCAN+rVV10", "starting_structure": "a calculated one from the Alexandria database"}, "values": {"band_gap_eV": 1.29, "gap_type": "indirect", "valence_top_at": "near k = (0, 0.47, 0.42)", "conduction_bottom_at": "Γ", "least_direct_gap_eV": 1.47, "least_direct_gap_at": "Γ", "band_gap_with_spin_orbit_eV": 1.29, "least_direct_gap_with_spin_orbit_eV": 1.48}, "measured": ["Measured on HgS (P3121): band gap 2.0 eV (red form).", "Measured on HgS (red, P3121): band gap 2.07 eV.", "Measured on HgS (hexagonal, P3121): band gap 2.0 eV (300 K).", "Measured on HgS (red HgS, P3121): band gap 2.1 eV.", "Measured on HgS (α (cinnabar, hexagonal), P3121): band gap 2.0 eV."], "ground_state": {"method": "r²SCAN+rVV10", "program": "dft", "energy_above_hull_meV_per_atom": 82, "band_gap_eV": 0.82, "band_gap_with_spin_orbit_eV": 0.81, "magnetic_order": "none"}, "notes_on_the_results": {"notes": ["The remaining notes are on the crystal's structure and ground state.", "The crystal's relaxation moved far from the starting structure.", "The crystal's strongest bonds, judged by their lengths, formed chains before its relaxation, and now form a three-dimensional network.", "The crystal lies 82 meV per atom above another structure of this formula, a measured one (COD 9012082) in space group P3_221."]}, "run_times": {"this_property": ["HSE06 single point with band energies, 2 runs (12 atoms): 17 s (18 k-points, bands at 1 k-point) and 47 s (64 k-points, bands at 3 k-points) on 16 vCPUs (AMD EPYC).", "HSE06+SOC single point with band energies (12 atoms, 18 k-points, bands at 1 k-point): 58 s on 32 vCPUs (AMD EPYC).", "Together these used 48 vCPU-minutes."]}}